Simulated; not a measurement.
{"formula": "Sr3Sn2S7", "space_group": "Pbam", "property": "elastic stiffness", "method": {"name": "r²SCAN, from the stresses under strains of about 1% with the atoms relaxed, at 0 K", "program": "dft", "known_error": "In our tests of r²SCAN on semiconductors and insulators without moments, the bulk modulus was typically 6% from the measured one (167 crystals), and the shear modulus 4%, mostly too high (57)."}, "notes": ["The constants are the independent ones, in Voigt's notation, with x along a and y in the plane of a and b.", "The first three moduli are a polycrystal's, as Hill's means of Reuss's and Voigt's bounds, and they give the sound speeds and the Debye temperature. The hydrostatic bulk modulus is a single crystal's, in the limit of zero pressure. The minimum conductivity is Cahill's estimate of what vibrations alone would carry in the same solid fully disordered, at high temperature, and isn't the crystal's.", "An elastically stable crystal can still have unstable vibrations.", "The values leave out spin–orbit coupling."], "structure": {"cell": {"a": 11.525, "b": 12.855, "c": 4.008}, "sites": [["Sr", "2a", 0, 0, 0], ["Sr", "4g", 0.1151, 0.3482, 0], ["Sn", "4h", 0.2166, 0.6034, 0.5], ["S", "2d", 0, 0.5, 0.5], ["S", "4g", 0.1485, 0.7007, 0], ["S", "4h", 0.0843, 0.1752, 0.5], ["S", "4h", 0.2041, 0.9309, 0.5]], "relaxed_in": "r²SCAN", "starting_structure": "a calculated one from the Materials Project"}, "values": {"bulk_modulus_GPa": 46.1, "shear_modulus_GPa": 27.1, "young_modulus_GPa": 67.9, "poisson_ratio": 0.25, "elastically_stable": true, "elastic_constants_GPa": {"C11": 86.1, "C12": 27.3, "C13": 26.3, "C22": 76.1, "C23": 26.9, "C33": 93.3, "C44": 28.3, "C55": 27.2, "C66": 22.4}, "density_g_per_cm3": 4.05, "hydrostatic_bulk_modulus_GPa": 46.0, "bulk_modulus_bounds_GPa": [46.0, 46.3], "shear_modulus_bounds_GPa": [26.9, 27.2], "universal_anisotropy_index": 0.08, "bulk_over_shear_modulus": 1.7, "young_moduli_along_x_y_z_GPa": [73.0, 63.4, 80.2], "linear_compressibilities_along_x_y_z_per_TPa": [7.02, 8.39, 6.32], "longitudinal_sound_speed_km_per_s": 4.5, "transverse_sound_speed_km_per_s": 2.58, "mean_sound_speed_km_per_s": 2.87, "debye_temperature_K": 293, "minimum_lattice_thermal_conductivity_W_per_m_K": 0.63}, "measured": ["Measured on Sr3Sn2S7 (orthorhombic, Cmc21): density 4.31 g/cm³ (X-ray density).", "Measured on Sr3Sn2S7 (orthorhombic): density 4.31 g/cm³ (calculated from X-ray cell)."], "ground_state": {"method": "r²SCAN", "program": "dft", "energy_above_hull_meV_per_atom": 19, "magnetic_order": "none"}, "notes_on_the_results": {"notes": ["The remaining notes are on the crystal's structure and ground state.", "At its size, the gap in r²SCAN is typically 20 to 40% too narrow, by our tests, and can be under half the real one."]}, "run_times": {"this_property": ["r²SCAN relaxation in a fixed cell for the elastic constants, 7 runs (24 atoms, 96 k-points): from 27 s to 61 s (both of those: 5 steps) on 16 vCPUs, summing to 5.4 min.", "r²SCAN single point for the elastic constants (24 atoms, 96 k-points): 16 s on 16 vCPUs (AMD EPYC).", "Together these used 91 vCPU-minutes."]}}